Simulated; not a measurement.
{"formula": "CaCu9Al4", "space_group": "I4/mcm", "property": "orbital make-up of the electronic states", "method": {"name": "r²SCAN, with Löwdin's projections of the states", "program": "our DFT code", "known_error": "In our tests on 61 crystals, our DFT code and VASP agreed within 0.05 eV on a centre and 1 point on a share nine times in ten, but another choice of orbitals often changes a share by 10 to 60% of itself, and typically moves a centre by 0.1 eV, or by 0.3 for an early metal's d and 0.7 for a metal's p."}, "notes": ["Our DFT code projects the states on free atoms' orbitals, made orthogonal by Löwdin's method, and our own script averages over energy, so counts and shares are approximate.", "A shell's centre is the mean energy of the middle 80% of its filled states, over all its element's atoms, and its marks are the means around their 10% and 90% points. Its count includes its share of the bonds, so a formally empty shell has one too.", "Energies are from the Fermi level, and states are counted down to −12 eV, or −17 for Al 3p. A shell may have gaps between its marks, so its centre is a mean and needn't be a level. Weight in a distant band can pull a mark far out, and the centre too.", "Densities of states are of both spins, and are converged to about 5%, except beside narrow peaks and in dips. Those at the Fermi level are averaged over about 0.1 eV, so beside a steep edge they take in its tail.", "The rest of the states lies in shells that aren't named, such as most elements' outer s, or in no orbital, as between the atoms. Most metals' empty p shells aren't projected on, so their neighbours' counts and shares take in part of that weight.", "The empty d shell of Ca is projected on for the shares, and not for the counts.", "The d shell of Ca is wide enough to take in part of the neighbours' states, so its weight at the Fermi level can be too high."], "structure": {"cell": {"a": 8.239, "c": 11.641}, "sites": [["Ca", "4a", 0, 0, 0.25], ["Cu", "4d", 0, 0.5, 0], ["Cu", "16k", 0.06, 0.2038, 0], ["Cu", "16l", 0.1143, 0.6143, 0.3219], ["Al", "16l", 0.1819, 0.6819, 0.121]], "relaxed_in": "r²SCAN", "starting_structure": "a calculated one from the Alexandria database"}, "values": {"filled_shells": {"Cu 3d": {"electrons_per_atom": 9.7, "centre_eV": -3.36, "lower_mark_eV": -4.6, "upper_mark_eV": -2.2}, "Al 3p": {"electrons_per_atom": 2.8, "centre_eV": -3.36, "lower_mark_eV": -7.1, "upper_mark_eV": -0.4}}, "states_at_the_fermi_level_per_eV_per_atom": 0.41, "mean_states_per_eV_per_atom_in_ranges_from_the_fermi_level": {"−1.5 to 0 eV": 0.41, "−0.3 to 0 eV": 0.44, "0 to 0.3 eV": 0.4, "0 to 1.5 eV": 0.23}, "shares_at_the_fermi_level_percent": {"Al 3p": 46, "Cu 3d": 19, "Ca 3d": 9, "the rest": 26}, "states_at_the_fermi_level_per_eV_per_atom_of_its_element": {"Ca 3d": 0.5, "Cu 3d": 0.12, "Al 3p": 0.66}}, "ground_state": {"method": "r²SCAN", "program": "our DFT code", "energy_above_hull_meV_per_atom": 1, "magnetic_order": "none"}, "notes_on_the_results": {"notes": ["Within 1.5 eV of the Fermi level the density of states, per eV and atom and averaged over about 0.1 eV, is highest (0.44) at −1.05 eV. Within 1.5 eV of the Fermi level it is lowest (0.084) at +1.30 eV."]}, "run_times": {"this_property": ["Our DFT code, r²SCAN single point with density of states, 2 runs (28 atoms, 6×6×6 k-mesh, 11×11×11 k-mesh for the density of states): 2.4 to 2.6 min each on 16 vCPUs (Intel Xeon).", "Of these, the runs added for the analysis of the shells (methods run: r²SCAN) used 42 vCPU-minutes.", "Of these, the runs added for the analysis of the Fermi level (methods run: r²SCAN) used 38 vCPU-minutes.", "A calculation may also rest on runs that weren't added for it."]}}